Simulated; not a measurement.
{"formula": "C2H7NS", "space_group": "Cc", "property": "electric field gradients and quadrupole couplings", "method": {"name": "r²SCAN+rVV10", "program": "dft", "known_error": "In our tests on 74 crystals, 83 quadrupole couplings of various elements lay typically 10% from the measured ones, and within 25% four times in five, though small ones can be far off."}, "notes": ["The gradients are for atoms at rest. Vzz is the tensor's principal value of largest size. A coupling is the size of eQVzz/h, for the isotope's tabulated quadrupole moment Q (Stone, IAEA, INDC(NDS)-0833, 2021). A site's number counts its element's sites in the structure's order.", "Our tests had no ²H, and no ¹⁴N in a molecule. Where water or a CH₃, NH₃ or NH₄ group turns, a measured coupling is an average, and can be far smaller.", "The remaining notes are on the crystal's structure and ground state.", "In a crystal of molecules, the gap in r²SCAN+rVV10 was typically 35 to 45% narrower than by G₀W₀ in our tests."], "structure": {"cell": {"a": 5.199, "b": 9.13, "c": 8.779, "beta": 100.13}, "sites": [["C", "4a", 0, 0.0039, 0], ["C", "4a", 0.2334, 0.4895, 0.8978], ["H", "4a", -0.0212, 0.3726, 0.244], ["H", "4a", 0.0829, 0.4628, 0.9661], ["H", "4a", 0.1428, 0.0354, 0.9282], ["H", "4a", 0.151, 0.2891, 0.4018], ["H", "4a", 0.2325, 0.4036, 0.8111], ["H", "4a", 0.3031, 0.3414, 0.2496], ["H", "4a", 0.4949, 0.4072, 0.5829], ["N", "4a", 0.1622, 0.3694, 0.3169], ["S", "4a", 0.0985, 0.1665, 0.6019]], "relaxed_in": "r²SCAN+rVV10", "starting_structure": "a measured one from the Crystallography Open Database"}, "values": {"sites": {"C1": {"Vzz_1e21_V_per_m2": 1.79, "asymmetry": 0.64}, "C2": {"Vzz_1e21_V_per_m2": 3.44, "asymmetry": 0.18}, "H1": {"Vzz_1e21_V_per_m2": 2.27, "asymmetry": 0.04, "isotope": "2H", "quadrupole_coupling_size_MHz": 0.157, "highest_NQR_line_MHz": 0.119}, "H2": {"Vzz_1e21_V_per_m2": 2.66, "asymmetry": 0.06, "isotope": "2H", "quadrupole_coupling_size_MHz": 0.184, "highest_NQR_line_MHz": 0.141}, "H3": {"Vzz_1e21_V_per_m2": 2.72, "asymmetry": 0.03, "isotope": "2H", "quadrupole_coupling_size_MHz": 0.188, "highest_NQR_line_MHz": 0.142}, "H4": {"Vzz_1e21_V_per_m2": 2.21, "asymmetry": 0.06, "isotope": "2H", "quadrupole_coupling_size_MHz": 0.153, "highest_NQR_line_MHz": 0.117}, "H5": {"Vzz_1e21_V_per_m2": 2.69, "asymmetry": 0.06, "isotope": "2H", "quadrupole_coupling_size_MHz": 0.186, "highest_NQR_line_MHz": 0.142}, "H6": {"Vzz_1e21_V_per_m2": 2.28, "asymmetry": 0.04, "isotope": "2H", "quadrupole_coupling_size_MHz": 0.157, "highest_NQR_line_MHz": 0.119}, "H7": {"Vzz_1e21_V_per_m2": 2.74, "asymmetry": 0.02, "isotope": "2H", "quadrupole_coupling_size_MHz": 0.189, "highest_NQR_line_MHz": 0.143}, "N": {"Vzz_1e21_V_per_m2": 2.51, "asymmetry": 0.06, "Vzz_axis": "towards a neighbouring C", "isotope": "14N", "quadrupole_coupling_size_MHz": 1.24, "highest_NQR_line_MHz": 0.948}, "S": {"Vzz_1e21_V_per_m2": 22.1, "asymmetry": 0.01, "isotope": "33S", "quadrupole_coupling_size_MHz": 37.1, "highest_NQR_line_MHz": 18.5}}}, "ground_state": {"method": "r²SCAN+rVV10", "program": "dft", "energy_above_hull_meV_per_atom": 79, "magnetic_order": "none"}, "notes_on_the_results": {"notes": ["Among the atoms of N, Vzz lies along 2 different directions.", "By Löwdin's projections, N's p orbital along the axis of Vzz holds 1.27 electrons, and the two across it 1.41 each on average. These counts move charge from anions to cations, so they compare only between sites with like neighbours, and to about 0.03 electron. In our tests an imbalance of under 0.2 electron followed the gradient poorly."]}, "run_times": {"this_property": ["r²SCAN+rVV10 single point with electric field gradients (22 atoms, 196 k-points): 7 s on 16 vCPUs (AMD EPYC).", "r²SCAN+rVV10 single point (22 atoms, 196 k-points): 8 s on 16 vCPUs (AMD EPYC).", "Together these used 4.0 vCPU-minutes."]}}